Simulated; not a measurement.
{"formula": "CsCdInCl6", "space_group": "P312", "property": "electric field gradients and quadrupole couplings", "method": {"name": "r²SCAN+rVV10", "program": "dft", "known_error": "In our tests on 74 crystals, 83 quadrupole couplings of various elements lay typically 10% from the measured ones, and within 25% four times in five, though small ones can be far off."}, "notes": ["The gradients are for atoms at rest. Vzz is the tensor's principal value of largest size. A coupling is the size of eQVzz/h, for the isotope's tabulated quadrupole moment Q (Stone, IAEA, INDC(NDS)-0833, 2021).", "Spin–orbit coupling is left out, which can move the gradients at and beside In. In our tests it moved some heavy elements' by next to nothing, and Bi's in Bi₂Se₃ by over half.", "The remaining notes are on the crystal's structure and ground state.", "The gap of a halide in r²SCAN+rVV10 is typically 25 to 35% too narrow, by our tests."], "caution": "Some of these results are doubtful; see the notes after them.", "structure": {"cell": {"a": 6.661, "c": 7.74}, "sites": [["Cs", "1a", 0, 0, 0], ["Cd", "1d", "1/3", "2/3", 0.5], ["In", "1f", "2/3", "1/3", 0.5], ["Cl", "6l", 0.373, 0.0111, 0.6903]], "relaxed_in": "r²SCAN+rVV10", "starting_structure": "a calculated one from the Alexandria database"}, "values": {"sites": {"Cs": {"Vzz_1e21_V_per_m2": -6.63, "asymmetry": 0.0, "isotope": "133Cs", "quadrupole_coupling_size_MHz": 0.55, "highest_NQR_line_MHz": 0.118}, "Cd": {"Vzz_1e21_V_per_m2": 0.89, "asymmetry": 0.0}, "In": {"Vzz_1e21_V_per_m2": -0.29, "asymmetry": 0.0, "isotope": "115In", "quadrupole_coupling_size_MHz": 5.44, "highest_NQR_line_MHz": 0.907}, "Cl": {"Vzz_1e21_V_per_m2": -9.74, "asymmetry": 0.87, "Vzz_axis": "at 89° to its shortest bond (to In)", "isotope": "35Cl", "quadrupole_coupling_size_MHz": 19.2, "highest_NQR_line_MHz": 10.8}}}, "ground_state": {"method": "r²SCAN+rVV10", "program": "dft", "energy_above_hull_meV_per_atom": 31, "magnetic_order": "none"}, "notes_on_the_results": {"notes": ["By Löwdin's projections, Cl's p orbital along the axis of Vzz holds 1.94 electrons, and the two across it 1.79 each on average. These counts move charge from anions to cations, so they compare only between sites with like neighbours, and to about 0.03 electron. In our tests an imbalance of under 0.2 electron followed the gradient poorly.", "Where the asymmetry is near 1, Vzz's sign and axis say little."]}, "run_times": {"this_property": ["r²SCAN+rVV10 single point with electric field gradients (9 atoms, 150 k-points): 28 s on 4 vCPUs (Intel Xeon).", "r²SCAN+rVV10 single point (9 atoms, 150 k-points): 35 s on 4 vCPUs (Intel Xeon).", "Together these used 4.2 vCPU-minutes."]}}